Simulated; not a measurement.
{"material": "amorphous Al₄₅Si₂₅Ge₁₉La₁₁ oxide", "family": "silicate glasses and oxynitrides", "design": {"base": "Al", "second": "Si", "second_percent": 25, "third": "La", "third_percent": 11, "fourth": "Ge", "fourth_percent": 19, "nitrogen": 0}, "nominal_atomic_percent": {"Al": 16.54, "Ge": 6.99, "La": 4.04, "O": 63.24, "Si": 9.19}, "method": "The learned potential PET-MAD-S 1.6 cooled 6 melts of about 99 atoms (starting temperature 3600 to 4100 K) at 79 to 90 K/ps, with its pressure corrected to DFT's, to 45% of their starting temperature, and then to 300 K in a few ps. r²SCAN+rVV10 then relaxed each glass's atoms and volume at 0 K. Springs kept the hot anions from pairing. So fast a quench leaves more disorder than a real glass has, and the composition may really crystallise or unmix. VASP then calculated the cells in r²SCAN+rVV10 at one k-point, without spin. A cell counts as relaxed if no force is over 0.15 eV/Å. A learned potential proposes how the ions follow a strain or a field, and directions in which it slides are pinned. That can leave one cell's modulus a fifth too high. The moduli are Voigt's averages, an upper bound. Neighbours are counted within 1.32 times the cation's usual distance to its three nearest anions, and their means are over the cations. The mean bond length averages each kind of bond's median. The formation energy is from the elements' crystals and molecules, whose runs had their own cutoff and k-meshes, with no correction. ε∞ and the Born charges are plain r²SCAN's. The spectrum is VASP's r²SCAN+U, with a U of 3 eV on La's 4f shell, in Dudarev's form. It is of independent electrons on a 2×2×2 mesh, with the empty bands raised by HSE06's shift from r²SCAN+U's levels. Tauc's line is fitted where α is 30,000 to 200,000 per cm, and no gap is given where it ends well below the cells' lowest transitions. The index is at 633 nm, from ε∞ in a finite field, with that spectrum's dispersion.", "check_against_measurements": {"summary": "Against measurements on dense films and bulk glasses of oxides and oxynitrides, this method's mean error, and its root-mean-square error in a change, were: density 1% low and 5% (45 cases); Young's modulus 18% low and 21% (29 cases); index 1% high and 3% (34 cases); dielectric constant κ 3% low and 37% (76 cases); Tauc gap 13% low and 23% (31 cases, and 1 with no value). Over amorphous materials of all sorts, they were 1% high and 2% for 50 bond lengths, and 1% high and 13% for 53 coordination numbers. No formation energy or thermal conductivity was compared. Those cases had no U on La, so the Tauc gap and the index with it haven't been compared with measurements.", "properties": {"density": {"bar": "met", "least_change_taken_as_resolved": "12%"}, "Young's modulus": {"bar": "missed, with an error in a change of 21% (23% among films), against a bar of 11% and 64% for predicting no change", "least_change_taken_as_resolved": "26%"}, "refractive index": {"bar": "missed, with an error in a change of 4.1% among films, against a bar of 3.5% and 19% for predicting no change", "least_change_taken_as_resolved": "7%"}, "dielectric constant κ": {"bar": "missed, with an error in a change of 37% (45% among films), against a bar of 15% and 90% for predicting no change", "least_change_taken_as_resolved": "45%"}, "Tauc gap": {"bar": "missed, with an error in a change of 23%, against a bar of 9% and 39% for predicting no change", "least_change_taken_as_resolved": "26%"}, "mean bond length": {"bar": "missed, with an error in a change of 2.7% among films, against a bar of 2% and 22% for predicting no change", "least_change_taken_as_resolved": "4%"}, "mean coordination number": {"bar": "missed, with an error in a change of 13% (15% among films), against a bar of 10% and 69% for predicting no change", "least_change_taken_as_resolved": "17%"}}}, "density_g_per_cm3": {"mean": 3.606, "standard_error": 0.036, "cells": 6}, "youngs_modulus_gpa": {"mean": 92.81, "standard_error": 4.156, "cells": 5}, "refractive_index": {"mean": 1.683, "standard_error": 0.011, "cells": 4}, "static_dielectric_constant": {"mean": 9.117, "standard_error": 0.47, "cells": 4}, "tauc_gap_ev": {"mean": 5.669, "standard_error": 0.094, "cells": 4}, "mean_coordination": {"mean": 4.716, "standard_error": 0.044, "cells": 6}, "mean_bond_length_angstrom": {"mean": 1.899, "standard_error": 0.004, "cells": 6}, "formation_energy_ev_per_atom": {"mean": -2.901, "standard_error": 0.005, "cells": 6}, "reuss_lower_bound_on_youngs_modulus_gpa": 84.066, "neighbours": {"Al": {"O": {"number": 4.561, "median_distance_angstrom": 1.804}}, "Ge": {"O": {"number": 4.286, "median_distance_angstrom": 1.768}}, "La": {"O": {"number": 7.667, "median_distance_angstrom": 2.579}}, "O": {"Al": {"number": 1.192, "median_distance_angstrom": 1.804}, "Ge": {"number": 0.48, "median_distance_angstrom": 1.768}, "La": {"number": 0.491, "median_distance_angstrom": 2.579}, "Si": {"number": 0.579, "median_distance_angstrom": 1.629}}, "Si": {"O": {"number": 4.019, "median_distance_angstrom": 1.629}}}, "spectrum": {"note": "Near and below the gap it includes the defect states that so fast a quench leaves.", "photon_energy_ev": [4.7, 5.2, 5.7, 6.2, 6.7, 7.2, 7.7, 8.2, 8.7], "epsilon_2": [0.0, 0.005, 0.051, 0.135, 0.295, 0.545, 0.902, 1.286, 1.625]}, "notes_on_the_results": {"remarks": ["Cell 1 gave no elastic constants. They came out unstable, which this method's noise can cause.", "HSE06's highest filled and lowest empty levels at Γ, which may be a defect's, lie 5.01, 5.60, 5.58, 5.19 eV apart in the cells. It puts the six levels on each side of the gap 1.27 eV further apart, on average, than r²SCAN+U does.", "Tauc's line is fitted to the cells' mean r²SCAN+U spectrum of independent electrons, raised by that much, where α is 30,000 to 200,000 cm⁻¹. α first reaches 10,000 cm⁻¹ at 5.90 eV and 100,000 cm⁻¹ at 7.20 eV.", "The cells' own indices are 1.716, 1.676, 1.668, 1.672, and those cells' mean density is 3.621 g/cm³."]}, "run_times": ["melt and quench on the learned potential PET-MAD-S 1.6 (with VASP's single points, to correct its pressure), 6 runs (98 to 103 atoms): 5,322 to 7,241 s each on 4 vCPUs (AMD EPYC).", "r²SCAN+rVV10 relaxation in VASP, 6 runs (98 to 103 atoms): 475 to 1,817 s each on 16 vCPUs (AMD EPYC, Intel Xeon).", "r²SCAN response to a field in VASP, 4 runs (98 to 103 atoms): 1,982 to 2,247 s each on 16 vCPUs (AMD EPYC, Intel Xeon).", "r²SCAN+rVV10 force constants in VASP, 4 runs (98 to 103 atoms): 1,220 to 1,776 s each on 16 vCPUs (AMD EPYC, Intel Xeon).", "r²SCAN+rVV10 elastic constants in VASP, with no result: 2,482 s on 16 vCPUs (AMD EPYC).", "HSE06 levels in VASP, 4 runs (98 to 103 atoms): 192 to 318 s each on 16 vCPUs (AMD EPYC, Intel Xeon).", "r²SCAN+rVV10 elastic constants in VASP, 5 runs (98 to 103 atoms): 1,840 to 2,942 s each on 16 vCPUs (AMD EPYC, Intel Xeon).", "r²SCAN+U levels in VASP, 4 runs (98 to 103 atoms): 163 to 205 s each on 4 vCPUs (AMD EPYC).", "r²SCAN+U optical spectrum in VASP, 4 runs (98 to 103 atoms): 500 to 976 s each on 16 vCPUs (AMD EPYC, Intel Xeon)."]}